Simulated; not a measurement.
{"formula": "BiScTaO6", "space_group": "P4_2nm", "property": "orbital make-up of the electronic states", "method": {"name": "r²SCAN, with Löwdin's projections of the states", "program": "our DFT code", "known_error": "In our tests on 61 crystals, our DFT code and VASP agreed within 0.05 eV on a centre and 1 point on a share nine times in ten, but another choice of orbitals often changes a share by 10 to 60% of itself, and typically moves a centre by 0.1 eV, or by 0.3 for an early metal's d and 0.7 for a metal's p."}, "notes": ["Our DFT code projects the states on free atoms' orbitals, made orthogonal by Löwdin's method, and our own script averages over energy, so counts and shares are approximate.", "A shell's centre is the mean energy of the middle 80% of its filled states, over all its element's atoms, and its marks are the means around their 10% and 90% points. Its count includes its share of the bonds, so a formally empty shell has one too.", "What a shell has below the lowest energy that is counted, as in the 2s bands of N, O and F, is left out, so its count can be short.", "Energies are from the Fermi level, and states are counted down to −12 eV, or −17 for Bi 6s. A shell may have gaps between its marks, so its centre is a mean and needn't be a level. Weight in a distant band can pull a mark far out, and the centre too.", "Densities of states are of both spins, and are converged to about 5%, except beside narrow peaks and in dips. Those at the Fermi level are averaged over about 0.1 eV, so beside a steep edge they take in its tail.", "The rest of the states lies in shells that aren't named, such as most elements' outer s, or in no orbital, as between the atoms. Most metals' empty p shells aren't projected on, so their neighbours' counts and shares take in part of that weight.", "The d shell of Sc is wide enough to take in part of the neighbours' states, so its weight in the filled states and at the Fermi level can be too high.", "These states are calculated without spin–orbit coupling, which would split Bi 6p and Ta 5d."], "caution": "The crystal's structure or ground state is in some doubt; see the notes after the results.", "structure": {"cell": {"a": 4.866, "c": 9.818}, "sites": [["Bi", "2a", 0, 0, 0], ["Sc", "2a", 0, 0, 0.3296], ["Ta", "2a", 0, 0, 0.6664], ["O", "4c", 0.1807, 0.1807, 0.5032], ["O", "4c", 0.1961, 0.1961, 0.811], ["O", "4c", 0.2093, 0.2093, 0.1703]], "relaxed_in": "r²SCAN", "starting_structure": "a calculated one from the Alexandria database"}, "values": {"filled_shells": {"Bi 6s": {"electrons_per_atom": 1.5, "centre_eV": -8.58, "lower_mark_eV": -10.1, "upper_mark_eV": -0.3}, "Bi 6p": {"electrons_per_atom": 1.1, "centre_eV": -5.0, "lower_mark_eV": -6.1, "upper_mark_eV": -2.9}, "Sc 3d": {"electrons_per_atom": 1.1, "centre_eV": -3.75, "lower_mark_eV": -5.7, "upper_mark_eV": -2.1}, "Ta 5d": {"electrons_per_atom": 2.3, "centre_eV": -4.59, "lower_mark_eV": -6.0, "upper_mark_eV": -2.4}, "O 2p": {"electrons_per_atom": 4.9, "centre_eV": -3.3, "lower_mark_eV": -5.5, "upper_mark_eV": -1.7}}, "states_at_the_fermi_level_per_eV_per_atom": 0.19, "mean_states_per_eV_per_atom_in_ranges_from_the_fermi_level": {"−1.5 to 0 eV": 0.17, "−0.3 to 0 eV": 0.23, "0 to 0.3 eV": 0.21, "0 to 1.5 eV": 0.074}, "shares_at_the_fermi_level_percent": {"O 2p": 58, "Bi 6s": 25, "Ta 5d": 8, "Sc 3d": 3, "Bi 6p": 1, "the rest": 5}, "states_at_the_fermi_level_per_eV_per_atom_of_its_element": {"Bi 6s": 0.43, "Bi 6p": 0.018, "Sc 3d": 0.053, "Ta 5d": 0.14, "O 2p": 0.17}}, "ground_state": {"method": "r²SCAN", "program": "our DFT code", "energy_above_hull_meV_per_atom": 89, "magnetic_order": "none"}, "notes_on_the_results": {"notes": ["Within 1.5 eV of the Fermi level the density of states, per eV and atom and averaged over about 0.1 eV, is highest (0.66) at the lower end of that range. Within 1.5 eV of the Fermi level it is lowest (0.000) at the upper end of that range.", "The remaining notes are on the crystal's structure and ground state.", "By the formula's charges, its Bi has a partly filled s shell, so in the real crystal those ions may split into two valences and open a gap. In our tests BaBiO₃, SrBiO₃ and BiO₂ were metals with one Bi site, but had gaps in lower forms with two."]}, "run_times": {"this_property": ["Our DFT code, r²SCAN single point with density of states (18 atoms, 196 k-points, 1,372-point k-mesh for the density of states): 39 s on 16 vCPUs (AMD EPYC)."]}}